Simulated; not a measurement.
{"material": "TiPt₃ on BAs(110)", "family": "metallic compounds on III–V and II–VI semiconductors", "design": {"semiconductor": "BAs", "face": "(110)", "contact": "TiPt3"}, "name": "TiPt₃ on BAs(110)", "semiconductor": "BAs", "semiconductor_face": "(110)", "contact": "TiPt3", "contact_structure": "relaxed from COD 1539263", "contact_space_group": "Pm-3m", "spin": "none, so any magnetic order is left out", "terminating_element": null, "segregated_element": null, "method": "Periodic cells of alternating semiconductor and contact, each with two interfaces and its own orientation of the contact, which takes the strain. The learned potential PET-MAD chose each cell's endings and arrangement. Our DFT code then relaxed all but the semiconductor's middle in r²SCAN (PAW, 480 eV). A barrier joins r²SCAN's Fermi level to the bulk's HSE06 band edges through the electrostatic potential in that middle, with spin–orbit coupling in the valence edge. It and the interface energy are means of the cell's two interfaces. The interface energy is against the bulk semiconductor and the strained contact, whose strain energy is the learned potential's, at the chemical potentials given, and against the pure element for any added atoms. A relaxation has settled once its forces are under 0.12 eV/Å and the next step promises under 0.03 eV, or once they are under 0.35 eV/Å and two steps have gained under 0.03 eV.", "check_against_measurements": {"summary": "This method failed its comparison with measurements on such contacts. Against 47 published barriers of cleanly laid contacts on III–V crystals, nearly all pure metals and two on an antimony-covered face, it was 0.30 eV off (root mean square), and 0.19 eV too low on average. The difference between two contacts on one crystal was 0.22 eV off, which is worse than the 0.17 eV of predicting none, though the difference between two semiconductors under one metal did beat that. These compounds, the ordered alloys and interface energies are unchecked. So these values are this method's, and aren't known to be a real contact's.", "properties": {}}, "notes": ["with one cell, the barrier is that of the arrangement found, and another search could give a different one", "arsenic's chemical potential is against its layers as r²SCAN relaxed them, which lie much further apart than in grey arsenic", "every interface is clean and at 0 K; the search lets the outer 3 to 4 Å of each crystal mix, which for a reactive metal can take up most or all of the contact, as that may be only 11 Å thick", "the search is short and can miss the lowest arrangement, and the barriers have no image lowering or band bending", "the k-mesh is shifted to leave out the zone's centre, so states at a band's very edge aren't sampled; a negative barrier means that the Fermi level lies in the band, and its size is rough", "VASP supplied the band edges' small steps from the k-mesh to the true extrema, and the spin–orbit shift"], "caution": "Some of these results are doubtful; see the notes after them.", "electron_barrier_eV": 1.45, "hole_barrier_eV": 0.31, "hse06_band_gap_eV": 1.76, "interface_energy_J_per_m2": 1.46, "values_are": "means over the cells", "cells_without_a_result": 0, "barrier_standard_error_eV": 0.14, "barrier_standard_error_is": "from the 0.14 eV by which such a contact's cells usually scatter", "chemical_potentials_against_the_elements_eV": {"B": -0.1, "As": -0.1, "Ti": -1.84, "Pt": -0.61}, "cells": [{"contact_face": "(110)", "contact_strains_percent": [-0.3, -0.3], "area_angstrom2": 64.8, "formula": "As48B46Pt42Ti13", "electron_barrier_eV": 1.45, "hole_barrier_eV": 0.31, "interface_energy_J_per_m2": 1.46, "rough_electron_barriers_at_the_semiconductors_upper_and_lower_faces_from_the_field_in_its_middle_eV": [1.56, 1.35], "k_mesh": [4, 4, 1], "largest_force_eV_per_angstrom": 0.047, "relaxation_settled": true, "thickest_mixed_layer_angstrom": 0.0, "contact_atoms": 55, "contact_atoms_over_3.6_angstrom_from_the_semiconductors": 35, "structure_from_the_learned_potential": {"lattice_angstrom": [[6.769, 0.0, 0.0], [0.0, 9.573, 0.0], [1.838, 2.543, 33.575]], "species": ["Pt", "Pt", "Pt", "Pt", "Pt", "Pt", "Pt", "Ti", "Pt", "Pt", "Ti", "Ti", "Pt", "Pt", "Pt", "Pt", "Pt", "Pt", "Ti", "As", "B", "B", "As", "As", "B", "As", "As", "B", "As", "B", "B", "As", "As", "B", "As", "B", "B", "As", "B", "As", "B", "As", "B", "As", "B", "As", "B", "As", "B", "As", "B", "As", "B", "As", "B", "As", "B", "As", "B", "As", "B", "As", "B", "As", "B", "As", "B", "As", "B", "As", "B", "As", "B", "As", "B", "As", "B", "As", "B", "As", "B", "As", "B", "As", "B", "As", "B", "As", "B", "As", "B", "As", "B", "As", "B", "As", "B", "As", "B", "As", "B", "B", "B", "As", "As", "As", "As", "As", "B", "As", "B", "B", "As", "Pt", "Pt", "Pt", "Pt", "Pt", "Pt", "Ti", "Ti", "Ti", "Pt", "Pt", "Pt", "Pt", "Pt", "Pt", "Pt", "Pt", "Pt", "Pt", "Pt", "Pt", "Ti", "Ti", "Ti", "Pt", "Pt", "Pt", "Pt", "Pt", "Pt", "Pt", "Pt", "Pt", "Ti", "Ti", "Ti"], "cartesian_positions_angstrom": [[6.524, 4.265, -14.961], [6.533, 9.072, -14.952], [4.288, 7.432, -14.93], [4.294, 2.653, -14.899], [2.005, 5.84, -14.895], [2.05, 1.104, -14.867], [2.057, 8.299, -13.617], [6.567, 6.693, -13.604], [4.208, 5.041, -13.56], [6.603, 1.866, -13.546], [4.278, 0.297, -13.406], [2.06, 3.413, -13.332], [6.555, 4.317, -12.304], [6.486, 9.02, -12.266], [4.393, 2.606, -12.148], [4.278, 7.4, -12.141], [1.89, 6.044, -12.065], [2.012, 0.995, -11.94], [6.168, 6.355, -10.736], [3.068, 8.712, -10.412], [1.688, 7.156, -10.207], [1.713, 2.262, -10.183], [3.279, 3.593, -10.132], [6.772, 3.455, -10.08], [5.004, 2.444, -10.064], [0.066, 8.515, -9.982], [5.037, 1.168, -8.489], [3.367, 9.553, -8.482], [1.72, 6.01, -8.48], [0.03, 4.786, -8.462], [3.398, 4.819, -8.455], [5.087, 5.997, -8.469], [1.709, 1.216, -8.406], [0.012, 0.071, -8.346], [3.388, 8.355, -6.801], [5.067, 2.395, -6.788], [5.088, 7.174, -6.771], [3.387, 3.603, -6.77], [1.688, 7.182, -6.768], [0.006, 3.584, -6.764], [1.707, 2.413, -6.743], [6.77, 8.376, -6.732], [0.0, 0.006, -5.059], [5.077, 5.986, -5.073], [-0.003, 4.788, -5.077], [5.075, 1.202, -5.084], [3.389, -0.008, -5.093], [1.693, 5.982, -5.079], [3.388, 4.791, -5.074], [1.699, 1.198, -5.071], [1.692, 2.393, -3.384], [0.0, 8.376, -3.384], [1.692, 7.18, -3.384], [0.0, 3.59, -3.384], [5.077, 2.393, -3.384], [3.384, 8.376, -3.384], [5.077, 7.18, -3.384], [3.384, 3.59, -3.384], [3.384, 4.786, -1.692], [1.692, 1.197, -1.692], [3.384, 0.0, -1.692], [1.692, 5.983, -1.692], [0.0, 4.786, -1.692], [5.077, 1.197, -1.692], [0.0, 0.0, -1.692], [5.077, 5.983, -1.692], [5.077, 7.18, 0.0], [3.384, 3.59, 0.0], [5.077, 2.393, 0.0], [3.384, 8.376, 0.0], [1.692, 7.18, 0.0], [0.0, 3.59, 0.0], [1.692, 2.393, 0.0], [0.0, 8.376, 0.0], [0.0, 0.0, 1.692], [5.077, 5.983, 1.692], [0.0, 4.786, 1.692], [5.077, 1.197, 1.692], [3.384, 0.0, 1.692], [1.692, 5.983, 1.692], [3.384, 4.786, 1.692], [1.692, 1.197, 1.692], [1.692, 2.393, 3.384], [0.0, 8.376, 3.384], [1.692, 7.18, 3.384], [0.0, 3.59, 3.384], [5.077, 2.393, 3.384], [3.384, 8.376, 3.384], [5.077, 7.18, 3.384], [3.384, 3.59, 3.384], [3.387, 4.794, 5.07], [1.689, 1.194, 5.065], [3.367, -0.001, 5.075], [1.685, 5.976, 5.046], [0.009, 4.784, 5.063], [5.087, 1.213, 5.108], [-0.011, -0.018, 5.103], [5.075, 5.977, 5.098], [1.763, 2.422, 6.718], [3.305, 8.334, 6.748], [5.144, 2.505, 6.784], [5.002, 7.174, 6.784], [1.595, 7.104, 6.762], [0.118, 3.659, 6.778], [3.435, 3.633, 6.779], [6.702, 8.326, 6.819], [1.725, 1.144, 8.332], [1.428, 5.652, 8.335], [6.739, 0.094, 8.345], [4.984, 1.229, 8.409], [3.398, 9.486, 8.447], [3.273, 4.72, 8.529], [4.596, 6.373, 8.682], [3.787, 8.285, 10.2], [3.844, 3.683, 10.301], [6.099, 5.269, 10.293], [6.189, 0.377, 10.406], [1.511, 6.834, 10.423], [1.637, 2.098, 10.498], [3.861, 1.202, 11.524], [1.651, 4.456, 11.6], [6.101, 7.594, 11.6], [1.647, 9.208, 11.77], [6.086, 2.822, 11.776], [3.871, 6.001, 11.808], [3.892, 8.416, 13.072], [6.147, 5.196, 13.104], [3.858, 3.591, 13.123], [6.128, 0.418, 13.125], [1.63, 6.824, 13.158], [1.598, 2.037, 13.166], [6.116, 7.592, 14.479], [1.62, 4.422, 14.501], [3.867, 1.212, 14.489], [3.871, 5.999, 14.477], [6.122, 2.813, 14.462], [1.611, 9.207, 14.45], [6.126, 5.207, 15.889], [1.614, 2.028, 15.895], [3.872, 8.395, 15.878], [3.867, 3.614, 15.905], [6.126, 0.42, 15.883], [1.611, 6.807, 15.889], [3.876, 6.005, 17.295], [6.108, 2.813, 17.291], [1.617, 9.204, 17.259], [1.612, 4.419, 17.298], [3.864, 1.217, 17.288], [6.124, 7.595, 17.307]]}, "structure_relaxed_in_r2scan": {"lattice_angstrom": [[6.769, 0.0, 0.0], [0.0, 9.573, 0.0], [1.862, 2.552, 33.574]], "species": ["Pt", "Pt", "Pt", "Pt", "Pt", "Pt", "Pt", "Ti", "Pt", "Pt", "Ti", "Ti", "Pt", "Pt", "Pt", "Pt", "Pt", "Pt", "Ti", "As", "B", "B", "As", "As", "B", "As", "As", "B", "As", "B", "B", "As", "As", "B", "As", "B", "B", "As", "B", "As", "B", "As", "B", "As", "B", "As", "B", "As", "B", "As", "B", "As", "B", "As", "B", "As", "B", "As", "B", "As", "B", "As", "B", "As", "B", "As", "B", "As", "B", "As", "B", "As", "B", "As", "B", "As", "B", "As", "B", "As", "B", "As", "B", "As", "B", "As", "B", "As", "B", "As", "B", "As", "B", "As", "B", "As", "B", "As", "B", "As", "B", "B", "B", "As", "As", "As", "As", "As", "B", "As", "B", "B", "As", "Pt", "Pt", "Pt", "Pt", "Pt", "Pt", "Ti", "Ti", "Ti", "Pt", "Pt", "Pt", "Pt", "Pt", "Pt", "Pt", "Pt", "Pt", "Pt", "Pt", "Pt", "Ti", "Ti", "Ti", "Pt", "Pt", "Pt", "Pt", "Pt", "Pt", "Pt", "Pt", "Pt", "Ti", "Ti", "Ti"], "cartesian_positions_angstrom": [[6.535, 4.26, -14.948], [6.506, 9.07, -14.943], [4.279, 7.435, -14.936], [4.295, 2.657, -14.904], [2.005, 5.849, -14.912], [2.047, 1.088, -14.861], [2.039, 8.285, -13.637], [6.571, 6.685, -13.578], [4.211, 5.036, -13.57], [6.6, 1.87, -13.534], [4.268, 0.273, -13.385], [2.029, 3.452, -13.368], [6.518, 4.318, -12.286], [6.477, 9.012, -12.272], [4.372, 2.577, -12.154], [4.273, 7.372, -12.146], [1.918, 6.016, -12.057], [1.969, 1.006, -11.944], [6.129, 6.367, -10.74], [3.046, 8.691, -10.423], [1.674, 7.142, -10.227], [1.706, 2.27, -10.173], [3.27, 3.59, -10.116], [6.767, 3.453, -10.058], [4.992, 2.459, -10.068], [0.055, 8.508, -9.993], [5.044, 1.167, -8.496], [3.376, 9.542, -8.498], [1.724, 6.012, -8.473], [0.028, 4.792, -8.451], [3.396, 4.829, -8.45], [5.082, 5.999, -8.455], [1.717, 1.209, -8.412], [0.024, 0.064, -8.349], [3.387, 8.359, -6.8], [5.074, 2.392, -6.793], [5.086, 7.179, -6.764], [3.393, 3.599, -6.774], [1.691, 7.184, -6.766], [0.011, 3.584, -6.77], [1.711, 2.41, -6.745], [6.771, 8.378, -6.732], [0.002, 0.007, -5.061], [5.079, 5.985, -5.074], [-0.001, 4.785, -5.077], [5.076, 1.2, -5.086], [3.388, -0.004, -5.094], [1.695, 5.98, -5.079], [3.391, 4.791, -5.077], [1.7, 1.197, -5.07], [1.692, 2.393, -3.384], [0.0, 8.376, -3.384], [1.692, 7.18, -3.384], [0.0, 3.59, -3.384], [5.077, 2.393, -3.384], [3.384, 8.376, -3.384], [5.077, 7.18, -3.384], [3.384, 3.59, -3.384], [3.384, 4.786, -1.692], [1.692, 1.197, -1.692], [3.384, 0.0, -1.692], [1.692, 5.983, -1.692], [0.0, 4.786, -1.692], [5.077, 1.197, -1.692], [0.0, 0.0, -1.692], [5.077, 5.983, -1.692], [5.077, 7.18, 0.0], [3.384, 3.59, 0.0], [5.077, 2.393, 0.0], [3.384, 8.376, 0.0], [1.692, 7.18, 0.0], [0.0, 3.59, 0.0], [1.692, 2.393, 0.0], [0.0, 8.376, 0.0], [0.0, 0.0, 1.692], [5.077, 5.983, 1.692], [0.0, 4.786, 1.692], [5.077, 1.197, 1.692], [3.384, 0.0, 1.692], [1.692, 5.983, 1.692], [3.384, 4.786, 1.692], [1.692, 1.197, 1.692], [1.692, 2.393, 3.384], [0.0, 8.376, 3.384], [1.692, 7.18, 3.384], [0.0, 3.59, 3.384], [5.077, 2.393, 3.384], [3.384, 8.376, 3.384], [5.077, 7.18, 3.384], [3.384, 3.59, 3.384], [3.377, 4.795, 5.067], [1.686, 1.191, 5.068], [3.365, -0.008, 5.086], [1.675, 5.977, 5.045], [0.006, 4.781, 5.06], [5.089, 1.214, 5.114], [-0.012, -0.016, 5.107], [5.07, 5.968, 5.095], [1.757, 2.419, 6.728], [3.302, 8.311, 6.756], [5.14, 2.523, 6.799], [5.0, 7.155, 6.788], [1.575, 7.081, 6.774], [0.114, 3.67, 6.784], [3.426, 3.633, 6.774], [6.698, 8.319, 6.819], [1.729, 1.119, 8.317], [1.388, 5.656, 8.356], [6.723, 0.103, 8.329], [4.987, 1.212, 8.38], [3.405, 9.482, 8.429], [3.24, 4.724, 8.524], [4.574, 6.358, 8.688], [3.793, 8.294, 10.207], [3.828, 3.711, 10.283], [6.126, 5.262, 10.233], [6.19, 0.36, 10.406], [1.534, 6.847, 10.442], [1.629, 2.095, 10.479], [3.862, 1.249, 11.502], [1.678, 4.434, 11.624], [6.123, 7.59, 11.584], [1.66, 9.222, 11.773], [6.093, 2.832, 11.766], [3.912, 6.014, 11.82], [3.913, 8.426, 13.055], [6.17, 5.208, 13.098], [3.866, 3.61, 13.114], [6.152, 0.442, 13.134], [1.642, 6.833, 13.155], [1.618, 2.046, 13.149], [6.134, 7.608, 14.466], [1.626, 4.426, 14.493], [3.884, 1.216, 14.48], [3.892, 6.018, 14.47], [6.137, 2.827, 14.437], [1.636, 9.213, 14.444], [6.141, 5.216, 15.89], [1.622, 2.033, 15.888], [3.89, 8.398, 15.875], [3.876, 3.62, 15.893], [6.136, 0.428, 15.883], [1.625, 6.808, 15.891], [3.896, 6.001, 17.307], [6.12, 2.826, 17.294], [1.627, 9.206, 17.267], [1.638, 4.423, 17.308], [3.884, 1.234, 17.275], [6.14, 7.602, 17.316]]}}], "notes_on_the_results": {"notes": ["the chemical potentials given are in the middle of the range that the two crystals allow; the search could add or remove atoms at those, as if from a reservoir, and the interface energy includes what that gained; had the two crystals been their only source, with pure elements left over, the same cells would give about 1.7 J/m², or less if those elements reacted in turn", "at hole barriers under 0.23 eV the Fermi level is inside r²SCAN's own valence band, whose holes may hold the barrier up"]}, "run_times": ["structure search with the learned potential PET-MAD, 2 runs (114 to 149 atoms): 648 to 664 s each on 16 vCPUs (AMD EPYC).", "r²SCAN relaxation in our DFT code (149 atoms): 159 s on 16 vCPUs (AMD EPYC).", "r²SCAN single point in our DFT code (149 atoms): 762 s on 16 vCPUs (AMD EPYC)."]}